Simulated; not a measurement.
{"formula": "Ir3Te8", "space_group": "R-3", "property": "Mössbauer parameters", "of": {"nucleus": "193Ir"}, "method": {"name": "r²SCAN+rVV10", "program": "dft", "known_error": "These runs use's own PAW data, which differ from the ground state's."}, "notes": ["Spin–orbit coupling is left out, which can move the gradients at and beside Ir and Te. In our tests it moved some heavy elements' by next to nothing, and Bi's in Bi₂Se₃ by over half."], "caution": "The crystal's structure or ground state is in some doubt; see the notes after the results.", "values": {"sites": {"Ir": {"isomer_shift_mm_per_s": -0.87, "quadrupole_splitting_mm_per_s": 1.97, "Vzz_1e21_V_per_m2": 11.7, "asymmetry": 0.75, "Vzz_axis": "towards a neighbouring Te"}}}, "structure": {"cell": {"a": 9.196, "c": 11.026}, "sites": [["Ir", "9d", 0.5, 0, 0.5], ["Te", "6c", 0, 0, 0.132], ["Te", "18f", 0.0019, 0.2516, 0.6214]], "relaxed_in": "r²SCAN+rVV10", "starting_structure": "a calculated one from the Materials Project"}, "ground_state": {"method": "r²SCAN+rVV10", "program": "dft", "energy_above_hull_meV_per_atom": 1, "magnetic_order": "none"}, "notes_on_the_results": {"notes": ["The parameters are for atoms at rest. Velocities are for the γ ray of 73 keV. The splitting has the sign of eQVzz, for the ground level's tabulated quadrupole moment Q of +751 mb (Stone, IAEA, INDC(NDS)-0833, 2021).", "By Löwdin's projections in the DFT code, Ir's d orbitals hold 8.15 electrons, and dxy + dx²−y² − (dxz + dyz)/2 − dz² is +0.04, with z along the axis of Vzz. These counts move charge from anions to cations, so they compare only between sites with like neighbours, and to about 0.03 electron. A positive imbalance makes Vzz more positive, but uneven p orbitals, which aren't counted, often outweigh it.", "The isomer shift is against Ir metal, from the density at the nucleus by a straight line that is fitted to the measured shifts of 7 sites. So few sites make the known error itself unsure, and five of them are complex ions, which we calculated in salts of our own choice.", "The remaining notes are on the crystal's structure and ground state.", "Learned potentials relaxed some other structures of this formula and put them higher, and DFT didn't calculate them, so one may still be lower."]}, "run_times": {"this_property": ["r²SCAN+rVV10 single point with electric field gradients (11 atoms, 686 k-points): 99 s on 4 vCPUs (Intel Xeon).", "r²SCAN+rVV10 single point with electric field gradients on a coarser k-mesh as a check (11 atoms, 432 k-points): 87 s on 4 vCPUs (Intel Xeon).", "r²SCAN+rVV10 single point (11 atoms, 432 k-points): 27 s on 16 vCPUs (Intel Xeon).", "Together these used 20 vCPU-minutes."]}}